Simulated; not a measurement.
{"formula": "Bi3Ga5O12", "space_group": "Ia-3d", "property": "electric field gradients and quadrupole couplings", "method": {"name": "r²SCAN", "program": "dft", "known_error": "In our tests on 74 crystals, 83 quadrupole couplings of various elements lay typically 10% from the measured ones, and within 25% four times in five, though small ones can be far off."}, "notes": ["The gradients are for atoms at rest. Vzz is the tensor's principal value of largest size. A coupling is the size of eQVzz/h, for the isotope's tabulated quadrupole moment Q (Stone, IAEA, INDC(NDS)-0833, 2021, and for Bi arXiv:2503.19488). A site's number counts its element's sites in the structure's order. The gradients are calculated with harder PAW data than usual, which can change the gradients at elements other than Bi by about a tenth.", "Spin–orbit coupling is left out, which can move the gradients at and beside Bi. In our tests it moved some heavy elements' by next to nothing, and Bi's in Bi₂Se₃ by over half.", "The remaining notes are on the crystal's structure and ground state.", "With spin–orbit coupling a gap in r²SCAN is usually too narrow, so it needn't be nearer the real one than the gap without."], "caution": "The crystal's structure or ground state is in some doubt; see the notes after the results.", "values": {"sites": {"Bi": {"Vzz_1e21_V_per_m2": -18.3, "asymmetry": 0.68, "Vzz_axis": "along ⟨100⟩", "isotope": "209Bi", "quadrupole_coupling_size_MHz": 186, "highest_NQR_line_MHz": 29.9}, "Ga1": {"Vzz_1e21_V_per_m2": -0.186, "asymmetry": 0.0, "isotope": "69Ga", "quadrupole_coupling_size_MHz": 0.77, "highest_NQR_line_MHz": 0.385}, "Ga2": {"Vzz_1e21_V_per_m2": -3.46, "asymmetry": 0.0, "isotope": "69Ga", "quadrupole_coupling_size_MHz": 14.3, "highest_NQR_line_MHz": 7.16}, "O": {"Vzz_1e21_V_per_m2": 5.18, "asymmetry": 0.46, "isotope": "17O", "quadrupole_coupling_size_MHz": 3.21, "highest_NQR_line_MHz": 0.928}}}, "structure": {"cell": {"a": 12.534}, "sites": [["Bi", "24c", 0.125, 0, 0.25], ["Ga", "16a", 0, 0, 0], ["Ga", "24d", 0.375, 0, 0.25], ["O", "96h", 0.0311, 0.0514, 0.6478]], "relaxed_in": "r²SCAN", "starting_structure": "a calculated one from the Alexandria database"}, "ground_state": {"method": "r²SCAN", "program": "dft", "energy_above_hull_meV_per_atom": 25, "magnetic_order": "none"}, "notes_on_the_results": {"notes": ["By Löwdin's projections, Bi's p orbital along the axis of Vzz holds 0.51 electrons, and the two across it 0.49 each on average. These counts move charge from anions to cations, so they compare only between sites with like neighbours, and to about 0.03 electron. In our tests an imbalance of under 0.2 electron followed the gradient poorly.", "The remaining notes are on the crystal's structure and ground state.", "The ground state's band edges weren't searched for again with spin–orbit coupling, so its gap with that may be too wide.", "Without spin–orbit coupling, a wide gap in r²SCAN of an oxide of Bi is typically within about 10% of the measured edge of absorption."]}, "run_times": {"this_property": ["r²SCAN single point with electric field gradients (80 atoms, 4×4×4 k-mesh, 800 eV cutoff): 71 s on 16 vCPUs (AMD EPYC).", "r²SCAN single point (80 atoms, 4×4×4 k-mesh): 34 s on 16 vCPUs (AMD EPYC).", "Together these used 28 vCPU-minutes."]}}